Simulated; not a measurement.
{"formula": "Ni2HfSn", "space_group": "Fm-3m", "property": "relaxed structure and ground state", "method": {"name": "PBE", "program": "dft", "in_general": "The crystal is relaxed with density functional theory in a plane-wave PAW code, using PBE, a GGA functional, with spin. DFT starts from a learned potential's guess (PET-MAD or PET-OMat) where that lies near the starting structure, and from the starting structure too where the guess goes far. A few collinear magnetic orders are tried wherever a moment survives, and the relaxation keeps the starting symmetry unless such an order lowers it. All this is at 0 K, for perfectly ordered crystals, without zero-point energy, spin–orbit coupling, a Hubbard U or long-range dispersion forces."}, "structure": {"cell": {"a": 6.287}, "sites": [["Ni", "8c", 0.25, 0.25, 0.25], ["Hf", "4a", 0, 0, 0], ["Sn", "4b", 0.5, 0.5, 0.5]], "relaxed_in": "PBE", "starting_structure": "a measured one from the Crystallography Open Database", "before_relaxation": {"space_group": "Fm-3m", "cell": {"a": 6.24}, "sites": [["Ni", "8c", 0.25, 0.25, 0.25], ["Hf", "4a", 0, 0, 0], ["Sn", "4b", 0.5, 0.5, 0.5]]}}, "values": {"volume_Å3_per_atom": 15.53, "density_g_per_cm3": 11.08, "formation_energy_eV_per_atom": -0.476, "band_gap_eV": 0.0, "magnetic_order": "none"}, "measured": ["Measured at an unlisted temperature: a = 6.240 Å (Journal of Magnetism and Magnetic Materials 30, 374, 1983; COD 1523151). The relaxed volume is 2.3% larger."], "notes_on_the_results": {"notes": ["Relaxed Ni₂HfSn: space group Fm-3m, 4 atoms in the primitive cell, 15.53 Å³ per atom, 11.08 g/cm³", "Neighbours: Ni has 4 Sn at 2.72 Å, 4 Hf at 2.72 Å and 6 Ni at 3.14 Å. Hf has 8 Ni at 2.72 Å and 6 Sn at 3.14 Å. Sn has 8 Ni at 2.72 Å and 6 Hf at 3.14 Å.", "Formation energy: −0.476 eV per atom, from ferromagnetic fcc Ni (space group Fm-3m), hcp Hf (space group P6_3/mmc) and grey Sn (space group Fd-3m).", "Magnetism: no moments. No lower state came from starting with parallel spins.", "Band gap (PBE): none, so it is a metal. The density of states at the Fermi level, averaged over about 0.1 eV, is 0.52 per eV per atom."]}, "run_times": {"this_calculation": ["PBE single point, 4 runs (4 atoms): from 3 s (5×5×5 k-mesh, spin-polarised) to 6 s (8×8×8 k-mesh, spin-polarised, light settings) on 4 vCPUs (Intel Xeon), summing to 18 s.", "PBE relaxation, 2 runs (4 atoms): 6 s (9×9×9 k-mesh, 5 steps) and 14 s (15×15×15 k-mesh, 4 steps) on 4 vCPUs (Intel Xeon).", "PBE single point with band energies (4 atoms, 9×9×9 k-mesh, bands at 132 k-points): 6 s on 4 vCPUs (Intel Xeon).", "Together these used 2.9 vCPU-minutes."]}}